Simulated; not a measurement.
{"formula": "YCo2GeB", "space_group": "I4mm", "property": "relaxed structure and formation energy", "method": {"name": "r²SCAN", "program": "dft", "known_error": "On alloys and other crystals with few anions or none in our tests, it missed measured formation enthalpies by 0.05 eV per atom and volumes by 1.5% on average. Its competing phases and elements may have used any of our builds. Put on one zero, their energies agreed within 0.13 meV per atom in nine of ten, but about one magnetic run in fifty ended in another state."}, "notes": ["A learned potential took the relaxation's first steps, and DFT finished it. No distortion of lower symmetry was looked for, except any that an order of spins or orbitals brings, so the crystal may be unstable against one.", "The hull is built from a list of measured and predicted phases of these elements, in the same method. Most of those were relaxed by a learned potential and then loosely by DFT, which in a few left the potential's cell as it was.", "In our tests the cohesive energies of 22 transition metals missed by 0.4 eV per atom on average, and a compound carries its elements' errors in proportion.", "The states at the Fermi level are averaged over about 0.1 eV.", "Our list of phases has no other structure of this formula, so none was compared.", "r²SCAN puts the magnetic metals Cr, Fe and Co too low in energy beside many of their compounds, so one that has been made can seem unstable, most of all where that element is among its competing phases. In our tests, the formation energies of CoSb, Co₂P, Zr₂Co, HfCo₂, FeGe, FeSi and Cr₃Si lay about 0.1 to 0.2 eV per atom above measured ones, but those of Pt's alloys with Cr or Fe (CrPt₃, FePt, FePt₃ and Fe₃Pt) lay about as far below."], "values": {"formation_energy_eV_per_atom": -0.473, "energy_above_hull_meV_per_atom": 68, "cohesive_energy_eV_per_atom": 5.2, "band_gap_eV": 0.0, "states_at_fermi_level_per_eV_per_atom": 0.47, "unenhanced_sommerfeld_coefficient_mJ_per_K2_per_mol_of_atoms": 1.11, "density_g_per_cm3": 7.16, "volume_Å3_per_atom": 13.47, "magnetic_order": "none", "dimensions_of_bonding": 3, "is_polar": true, "nearest_neighbours_Å": {"Co–B": 2.04, "Co–Ge": 2.3, "Y–Co": 2.86}, "neighbours": {"Y": "8 Co (4 at 2.86 and 4 at 3.28 Å), 4 B at 2.95 Å and 4 Ge at 2.95 Å [1 more B at 3.54 Å]", "Co": "2 B at 2.04 Å (131° apart), 2 Ge at 2.30 Å, 4 Co at 2.63 Å and 4 Y (2 at 2.86 and 2 at 3.28 Å)", "Ge": "4 Co at 2.30 Å, 1 B at 2.67 Å and 4 Y at 2.95 Å", "B": "4 Co at 2.04 Å, 1 Ge at 2.67 Å and 4 Y at 2.95 Å"}, "shortest_distances_of_other_pairs_Å": {"Y–Y": 3.72, "Ge–Ge": 3.72}, "lowest_mixture_of_other_formulas": [{"formula": "YCo2B2", "space_group": "I4/mmm", "share_of_atoms": 0.5, "formation_energy_eV_per_atom": -0.526, "structure_is_from": "the Materials Project"}, {"formula": "YCo2Ge2", "space_group": "I4/mmm", "share_of_atoms": 0.5, "formation_energy_eV_per_atom": -0.557, "structure_is_from": "the Materials Project"}], "energy_above_that_mixture_meV_per_atom": 68}, "structure": {"cell": {"a": 3.716, "c": 9.754}, "sites": [["Y", "2a", 0, 0, 0], ["Co", "4b", 0, 0.5, 0.2235], ["Ge", "2a", 0, 0, 0.3631], ["B", "2a", 0, 0, 0.6366]], "relaxed_in": "r²SCAN", "before_relaxation": {"source": "a calculated one from the Open Quantum Materials Database", "space_group": "I4mm", "cell": {"a": 3.753, "c": 9.675}, "sites": [["Y", "2a", 0, 0, 0], ["Co", "4b", 0, 0.5, 0.2244], ["Ge", "2a", 0, 0, 0.3675], ["B", "2a", 0, 0, 0.6337]]}}, "notes_on_the_results": {"notes": ["The formation energy is relative to hcp Y (ferromagnetic in r²SCAN, unlike the real metal; the moments lower that metal by about 40 meV per Y atom), ferromagnetic fcc Co (lower in r²SCAN than its usual form), diamond Ge and α-rhombohedral B.", "No lower state came from starting with parallel or opposed spins."]}, "run_times": {"relaxation_and_ground_state": ["The learned potential PET-OMat, first guess at the structure, which DFT may not use (5 atoms): 8 s on 4 vCPUs (AMD EPYC).", "r²SCAN single point, 11 runs: from 8 s (5 atoms, 147 k-points, spin-polarised) to 37 s (10 atoms, 256 k-points, spin-polarised, light settings) on 4 vCPUs (AMD EPYC), summing to 3.5 min.", "r²SCAN relaxation (5 atoms, 576 k-points, 7 steps): 17 s on 4 vCPUs (AMD EPYC).", "r²SCAN single point with band energies (5 atoms, 800 k-points, bands at 284 k-points): 19 s on 4 vCPUs (AMD EPYC).", "Together these used 17 vCPU-minutes."]}}